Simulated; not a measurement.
{"material": "amorphous Ti₈₈Nb₁₂ oxide", "family": "amorphous high-κ oxides", "design": {"base": "Ti", "second": "Nb", "second_percent": 12, "third": null, "third_percent": 0, "fourth": null, "fourth_percent": 0, "nitrogen": 0}, "nominal_atomic_percent": {"Nb": 3.92, "O": 67.32, "Ti": 28.76}, "method": "One cell of this glass, which learned potentials quenched from the melt and DFT then relaxed. One cell's values scatter about the glass's. Springs kept the hot anions from pairing. So fast a quench leaves more disorder than a real glass has, and the composition may really crystallise or unmix. VASP then calculated the cells in r²SCAN+rVV10 at one k-point, without spin. A cell counts as relaxed if no force is over 0.15 eV/Å. A learned potential proposes how the ions follow a strain or a field, and directions in which it slides are pinned. That can leave one cell's modulus a fifth too high. The moduli are Voigt's averages, an upper bound. Neighbours are counted within 1.32 times the cation's usual distance to its three nearest anions, and their means are over the cations. The mean bond length averages each kind of bond's median. The formation energy is from the elements' crystals and molecules, whose runs had their own cutoff and k-meshes, with no correction. The electrons' responses are plain r²SCAN's. The spectrum is of independent electrons on a finer mesh, with the empty bands raised by HSE06's shift. Tauc's line is fitted where α is 30,000 to 200,000 per cm, and no gap is given where it ends well below the cells' lowest transitions. The index is at 633 nm, from ε∞ in a finite field, with that spectrum's dispersion.", "check_against_measurements": {"summary": "Against measurements on dense films and bulk glasses of oxides and oxynitrides, this method's mean error, and its root-mean-square error in a change, were: density 1% low and 5% (45 cases); Young's modulus 18% low and 21% (29 cases); index 1% high and 3% (34 cases); dielectric constant κ 3% low and 37% (76 cases); Tauc gap 13% low and 23% (31 cases, and 1 with no value). Over amorphous materials of all sorts, they were 1% high and 2% for 50 bond lengths, and 1% high and 13% for 53 coordination numbers. No formation energy or thermal conductivity was compared.", "properties": {"density": {"bar": "met", "least_change_taken_as_resolved": "12%"}, "Young's modulus": {"bar": "missed, with an error in a change of 21% (23% among films), against a bar of 11% and 64% for predicting no change", "least_change_taken_as_resolved": "26%"}, "refractive index": {"bar": "missed, with an error in a change of 4.1% among films, against a bar of 3.5% and 19% for predicting no change", "least_change_taken_as_resolved": "7%"}, "dielectric constant κ": {"bar": "missed, with an error in a change of 37% (45% among films), against a bar of 15% and 90% for predicting no change", "least_change_taken_as_resolved": "57%"}, "Tauc gap": {"bar": "missed, with an error in a change of 23%, against a bar of 9% and 39% for predicting no change", "least_change_taken_as_resolved": "26%"}, "mean bond length": {"bar": "missed, with an error in a change of 2.7% among films, against a bar of 2% and 22% for predicting no change", "least_change_taken_as_resolved": "4%"}, "mean coordination number": {"bar": "missed, with an error in a change of 13% (15% among films), against a bar of 10% and 69% for predicting no change", "least_change_taken_as_resolved": "17%"}}}, "atoms_in_the_cell": {"Nb": 4, "O": 68, "Ti": 29}, "density_g_per_cm3": 4.071, "youngs_modulus_gpa": 117.086, "mean_coordination": 5.667, "mean_bond_length_angstrom": 1.94, "formation_energy_ev_per_atom": -3.221, "static_dielectric_constant": 32.517, "refractive_index": 2.429, "tauc_gap_ev": 3.917, "bulk_modulus_gpa": 106.542, "shear_modulus_gpa": 44.457, "electronic_dielectric_constant": 5.533, "hse06_gap_between_levels_at_gamma_ev": 4.053, "failures": [], "structure_from_the_learned_potential": {"cubic_cell_side_angstrom": 10.521, "positions_angstrom": {"Nb": [[9.181, 5.822, 0.687], [1.44, 8.269, 6.683], [4.253, 3.218, 6.72], [8.564, 1.672, 3.482]], "O": [[4.057, 1.454, 6.506], [1.681, 5.321, 3.97], [1.73, 8.073, 8.507], [2.127, 6.606, 6.259], [2.952, 9.293, 6.085], [7.716, 6.955, 7.086], [6.181, 0.262, 8.002], [6.988, 2.866, 3.73], [5.133, 9.516, 0.288], [3.329, 5.566, 1.97], [7.635, 9.477, 0.747], [9.974, 0.848, 0.288], [2.776, 8.246, 0.701], [8.979, 10.026, 8.674], [5.746, 1.604, 10.337], [10.46, 5.324, 5.393], [1.38, 10.319, 2.446], [8.406, 9.393, 6.335], [0.653, 5.88, 0.15], [0.951, 3.127, 5.555], [10.385, 2.011, 7.938], [2.728, 6.104, 9.6], [9.791, 7.696, 9.715], [8.581, 4.412, 6.947], [9.254, 10.218, 2.841], [3.886, 9.923, 3.695], [4.536, 3.048, 2.381], [2.761, 4.02, 7.602], [7.699, 5.504, 4.79], [5.811, 3.986, 5.892], [8.226, 4.229, 1.356], [5.375, 3.116, 8.3], [2.285, 7.739, 3.302], [3.392, 4.112, 5.148], [4.737, 8.401, 7.856], [5.038, 6.875, 0.515], [5.408, 6.794, 5.681], [7.775, 6.917, 1.109], [7.403, 0.297, 4.436], [9.421, 7.42, 4.303], [0.79, 10.302, 7.307], [7.243, 8.375, 4.106], [10.026, 2.501, 2.414], [6.999, 7.948, 9.066], [0.536, 4.786, 7.977], [7.775, 1.698, 1.607], [1.093, 9.727, 10.24], [5.265, 5.697, 8.526], [0.123, 7.927, 1.757], [10.093, 7.537, 7.009], [8.235, 2.581, 9.446], [3.385, 0.036, 8.769], [3.255, 1.044, 0.793], [1.871, 0.849, 4.986], [0.119, 3.481, 10.229], [9.188, 3.179, 4.549], [5.166, 7.859, 3.037], [3.143, 3.714, 10.253], [5.928, 5.325, 2.955], [5.59, 4.129, 0.434], [7.465, 2.025, 6.729], [1.815, 3.141, 2.888], [10.188, 5.413, 2.565], [5.574, 9.897, 5.744], [5.785, 0.358, 2.554], [0.601, 8.886, 4.886], [9.701, 0.762, 5.045], [8.781, 5.205, 9.512]], "Ti": [[0.539, 1.336, 6.086], [3.281, 10.008, 10.455], [3.647, 7.321, 2.089], [0.537, 6.945, 3.389], [0.279, 3.92, 3.707], [6.653, 1.963, 8.626], [8.796, 8.182, 8.293], [9.001, 9.307, 4.522], [1.258, 7.622, 10.182], [6.51, 8.091, 0.242], [3.164, 4.179, 3.257], [5.863, 7.045, 7.497], [4.448, 5.42, 10.114], [1.711, 4.778, 6.098], [7.513, 3.697, 5.532], [0.043, 9.843, 1.475], [4.262, 2.568, 0.613], [6.344, 6.733, 4.186], [9.486, 3.8, 8.412], [9.053, 6.293, 5.876], [5.671, 9.634, 3.866], [10.499, 0.348, 8.896], [1.606, 4.628, 9.511], [6.462, 3.908, 2.129], [4.278, 10.036, 7.228], [7.159, 0.194, 6.356], [2.171, 9.844, 4.101], [9.334, 2.516, 0.63], [6.502, 0.32, 0.974]]}}, "structure_relaxed_by_dft": {"cubic_cell_side_angstrom": 10.512, "positions_angstrom": {"Nb": [[9.189, 5.821, 0.693], [1.433, 8.275, 6.67], [4.247, 3.222, 6.737], [8.548, 1.677, 3.491]], "O": [[4.08, 1.447, 6.508], [1.727, 5.293, 3.966], [1.737, 8.06, 8.489], [2.13, 6.608, 6.232], [2.952, 9.292, 6.097], [7.711, 6.954, 7.087], [6.188, 0.265, 8.012], [6.966, 2.865, 3.762], [5.119, 9.507, 0.301], [3.344, 5.546, 1.96], [7.632, 9.476, 0.761], [9.942, 0.85, 0.297], [2.766, 8.227, 0.686], [8.964, 10.035, 8.682], [5.748, 1.606, 10.336], [10.475, 5.351, 5.315], [1.383, 10.274, 2.409], [8.412, 9.387, 6.334], [0.658, 5.87, 0.138], [0.935, 3.141, 5.549], [10.395, 2.022, 7.942], [2.729, 6.082, 9.59], [9.779, 7.692, 9.696], [8.612, 4.44, 6.905], [9.246, 10.208, 2.851], [3.888, 9.896, 3.735], [4.555, 3.023, 2.373], [2.755, 4.022, 7.612], [7.698, 5.518, 4.788], [5.811, 4.039, 5.962], [8.228, 4.229, 1.363], [5.333, 3.107, 8.342], [2.28, 7.728, 3.29], [3.406, 4.065, 5.143], [4.736, 8.407, 7.881], [5.023, 6.873, 0.495], [5.407, 6.812, 5.675], [7.772, 6.911, 1.123], [7.384, 0.303, 4.443], [9.402, 7.41, 4.3], [0.759, 10.29, 7.289], [7.239, 8.372, 4.087], [10.017, 2.482, 2.412], [6.999, 7.95, 9.073], [0.529, 4.79, 7.95], [7.742, 1.722, 1.623], [1.077, 9.718, 10.225], [5.243, 5.683, 8.483], [0.1, 7.903, 1.755], [10.089, 7.513, 7.01], [8.232, 2.595, 9.44], [3.358, 0.035, 8.759], [3.244, 1.044, 0.787], [1.852, 0.846, 4.971], [0.116, 3.489, 10.215], [9.177, 3.191, 4.538], [5.164, 7.857, 3.018], [3.134, 3.705, 10.254], [5.914, 5.306, 2.959], [5.596, 4.136, 0.429], [7.448, 2.051, 6.736], [1.826, 3.115, 2.871], [10.213, 5.396, 2.555], [5.603, 9.865, 5.767], [5.766, 0.352, 2.555], [0.607, 8.858, 4.863], [9.676, 0.78, 5.048], [8.783, 5.205, 9.499]], "Ti": [[0.537, 1.356, 6.081], [3.271, 9.991, 10.446], [3.651, 7.304, 2.073], [0.543, 6.93, 3.422], [0.281, 3.899, 3.677], [6.638, 1.97, 8.634], [8.775, 8.192, 8.272], [8.987, 9.28, 4.504], [1.251, 7.604, 10.16], [6.51, 8.073, 0.264], [3.177, 4.156, 3.253], [5.849, 7.054, 7.495], [4.446, 5.412, 10.089], [1.721, 4.79, 6.072], [7.483, 3.715, 5.519], [0.021, 9.817, 1.454], [4.256, 2.555, 0.611], [6.332, 6.725, 4.171], [9.478, 3.809, 8.394], [9.051, 6.264, 5.905], [5.681, 9.626, 3.879], [10.499, 0.352, 8.893], [1.614, 4.6, 9.481], [6.455, 3.894, 2.112], [4.276, 10.038, 7.225], [7.174, 0.208, 6.372], [2.163, 9.84, 4.071], [9.309, 2.524, 0.623], [6.488, 0.315, 0.98]]}}, "run_times": ["melt and quench on the learned potential PET-MAD-S 1.6 (with VASP's single points, to correct its pressure), 4 runs (101 atoms): 4,571 to 5,472 s each on 4 vCPUs (AMD EPYC, Intel Xeon).", "r²SCAN+rVV10 relaxation in VASP, 6 runs (101 atoms): 389 to 7,276 s each on 16 vCPUs (AMD EPYC, Intel Xeon).", "r²SCAN response to a field in VASP, 4 runs (101 atoms): 1,120 to 1,563 s each on 16 vCPUs (AMD EPYC, Intel Xeon).", "r²SCAN+rVV10 force constants in VASP, 4 runs (101 atoms): 713 to 2,351 s each on 16 vCPUs (AMD EPYC).", "r²SCAN+rVV10 elastic constants in VASP, 6 runs (101 atoms): 888 to 2,995 s each on 16 vCPUs (AMD EPYC, Intel Xeon).", "HSE06 levels in VASP, 4 runs (101 atoms): 236 to 355 s each on 16 vCPUs (AMD EPYC, Intel Xeon).", "r²SCAN optical spectrum in VASP, 4 runs (101 atoms): 404 to 1,074 s each on 16 vCPUs (AMD EPYC).", "melt and quench on the learned potential PET-MAD-S 1.6, 2 runs (101 atoms): 8,008 to 8,688 s each on 4 vCPUs (AMD EPYC)."]}